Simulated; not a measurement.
{"step": "CH3CH2CCHCCHCH* → CHCHCCHC* + C2H5*", "face": "CoSi₂(110)", "about": "Part of a network of reactions for the thermal atomic layer deposition of CoSi2 on itself. The slab was cut from the crystal at rev-vdW-DF2's lattice (a = 5.349 Å), and is 7.6 Å thick, with its lowest 60% of atoms held and Co and Si outermost. In rev-vdW-DF2 its surface energy is 16% above that of the lowest face that was tried, (111), at chemical potentials midway between those of the film's equilibria with its two neighbouring solids. In rev-vdW-DF2's tests of this slab with Cl, CO and an adatom, a finer k-mesh than the energies' moved an energy of adsorption by up to 0.03 eV (1.8%), a wider cell (where the site was the same) by 0.02 eV (1.3%), and more held layers by 0.03 eV (1.8%), where the percentages are of those energies' mean size.", "method": "Plane-wave PAW DFT in our DFT code. rev-vdW-DF2 made the structures and vibrations, from starts that learned potentials proposed, and r²SCAN+rVV10, optB88-vdW and RPBE are single points on those structures. optB88-vdW is close kin to rev-vdW-DF2, so their agreement shows little, and RPBE has no dispersion, so it binds large fragments too weakly. A star marks what is adsorbed. Each fragment is alone in its cell on a clean face, where a film that grows is crowded and rough. Energies are electronic, with no zero-point energy unless they say so. The slab is Co30Si60, with its lowest 54 atoms held, in a cell of 1.21 nm² by 25 Å, with a dipole correction. Its k-mesh is 2×2 shifted for structures and 3×3 shifted for energies, which are extrapolated from a Gaussian smearing of 0.2 eV. Each energy had a search for lower electronic states. rev-vdW-DF2's also tested for a magnet, and the other methods have spin only where it found one. Wavenumbers are with the slab held still, so by the reduced mass the stretch of a bond to one of its atoms is too low, by up to about half where that atom is much the lighter. Reactants and products are each at their lowest found, and apart, from runs that aren't among those timed here. Atoms count as bonded within 1.22 times the sum of their covalent radii plus 0.1 Å, and hollows of different stacking aren't told apart.", "search": "The learned potential PET-MAD began 18 scans and 40 guesses with the bonds half made, and refined the lowest, which it also tried at 24 other places. Another learned potential climbed from 32 copies of the lowest tops. DFT tried 2 of the lowest paths, and a lower one may exist. Moves between sites and conformers are taken to be faster than the step. One calculator jumped between all these structures, which is the likely cause of any warning on its trajectory's energy.", "known_errors": ["Against 15 barriers of small molecules on Ru, Rh, Ir and NiAl, derived from measurements (three are those of functionals that match molecular beams, one of them RPBE), the mean absolute error was 0.41 eV (46% of the mean size) in rev-vdW-DF2, 0.50 (55%) in r²SCAN+rVV10, 0.35 (39%) in optB88-vdW and 0.16 (18%) in RPBE. On average rev-vdW-DF2 put the 7 from the gas 0.56 eV (77%) too low, the 5 splittings on the surface 0.29 eV (31%) too low and the 3 recombinations 0.28 eV (22%) too high. In rev-vdW-DF2, 29 differences between them of over 0.2 eV (0.87 on average) were 58% off, and 86% had the right sign. So rev-vdW-DF2 missed our pass mark (0.2 eV and 25%, with differences under 50% off and 85% right in sign). RPBE met it. Trends between faces are barely tested. No measured case had a halogen, a precursor or a large ligand, or was on Mo or a silicide.", "A random 162 steps were searched again on PET-MAD alone, about three times as hard and from another seed. In rev-vdW-DF2 its top was over 0.1 eV lower (about 14% of a typical barrier) in 24, and that much higher in 11. Only 10 of the lower ones were converged saddles that lead to the products, and those were at most 0.5 eV lower.", "As a test of the program alone, VASP made r²SCAN+rVV10 single points on the same structures for 1099 steps of smaller fragments without spin. Its barriers differed from our DFT code's by a mean 0.004 eV (0.6% of their mean size), and by at most 0.03."], "outcome": "The top is a saddle that was converged on DFT's forces, with a negative curvature along its mode. DFT relaxations from its two sides gave the structures before and after it. Those could stop at 0.05 eV/Å, so either may be a shelf and no true minimum.", "top_above_the_reactants_eV": {"rev-vdW-DF2": 1.43, "r²SCAN+rVV10": 1.52, "optB88-vdW": 1.47, "RPBE": 1.51, "range": "0.09 eV, 6% of their mean size (0.09 eV without RPBE)"}, "reaction_energy_eV": {"rev-vdW-DF2": 0.61, "r²SCAN+rVV10": 0.61, "optB88-vdW": 0.59, "RPBE": 0.63, "range": "0.04 eV, 7% of their mean size (0.02 eV without RPBE)", "signs": "agree"}, "rates": {"about": "By transition-state theory, at kT/h over the highest in free energy of the top and the two sides, with no tunnelling, diffusion or count of equivalent paths. Where two fragments meet, a constant is per site, and is to be multiplied by both coverages. The adsorbate's atoms vibrate harmonically on a rigid slab, with imaginary modes and those under 50 cm⁻¹ raised to that, which understates the entropy of what is loosely bound.", "°C": [200, 300, 400], "forward": {"rev-vdW-DF2_zero_point_change_to_the_top_eV": -0.08, "rev-vdW-DF2_prefactor_over_the_top_at_300_°C_per_s": "4.8e+12", "log10_rate_constant_per_s": {"rev-vdW-DF2": [-1.7, 0.8, 2.6], "r²SCAN+rVV10": [-2.7, 0.0, 1.9], "optB88-vdW": [-2.2, 0.4, 2.3], "RPBE": [-2.6, 0.1, 2.0], "range": [1.0, 0.8, 0.7], "range_without_RPBE": [1.0, 0.8, 0.7]}}, "backward": {"rev-vdW-DF2_zero_point_change_to_the_top_eV": -0.02, "rev-vdW-DF2_prefactor_over_the_top_at_300_°C_per_s": "4.5e+12", "log10_rate_constant_per_s": {"rev-vdW-DF2": [4.1, 5.6, 6.7], "r²SCAN+rVV10": [3.1, 4.8, 6.0], "optB88-vdW": [3.5, 5.1, 6.2], "RPBE": [3.5, 5.1, 6.3], "range": [1.0, 0.8, 0.7], "range_without_RPBE": [1.0, 0.8, 0.7]}}}, "in_rev-vdW-DF2": {"apart": {"CH3CH2CCHCCHCH*": "C to 1 Co and 1 Si (×3); C to 1 Co", "C2H5*": "C to 1 Si", "CHCHCCHC*": "C to 1 Co and 1 Si (×3); C to 1 Co"}, "along_the_path": {"before": {"eV_against_the_top_on_the_structures_mesh": -1.4, "parting_C8–C9_Å": 1.51, "bonded": "C to 1 Co and 1 Si (×3); C to 1 Co (×2); H to 1 Co"}, "top": {"eV_against_the_top_on_the_structures_mesh": 0.0, "parting_C8–C9_Å": 2.21, "bonded": "C to 1 Co and 1 Si (×3); C to 1 Co (×2)"}, "after": {"eV_against_the_top_on_the_structures_mesh": -0.2, "parting_C8–C9_Å": 2.77, "bonded": "C to 1 Co and 1 Si (×3); C to 1 Co (×2)"}}, "at_the_top": {"bonds_to_the_slab_Å": {"C1–Si(s)": [1.88], "C1–Co(s)": [2.07], "C3–Co(s)": [2.08], "C5–Si(s)": [1.88], "C5–Co(s)": [2.15], "C8–Si(s)": [1.88], "C8–Co(s)": [1.89], "C9–Co(s)": [2.15]}, "own_bonds_Å": {"C1–C3": 1.42, "C3–C5": 1.43, "C5–C6": 1.46, "C6–C8": 1.37, "C9–C12": 1.51}, "bader_charge_e": -2.46, "bader_charges_e": {"C1": -0.81, "C3": -0.08, "C5": -0.74, "C6": -0.04, "C8": -0.85, "C9": -0.13, "C12": 0.04}, "work_function_eV": {"clean": 5.09, "with_it": 4.46}, "d_band_centre_of_the_bonded_atoms_when_clean_eV": -1.17, "largest_move_of_a_slab_atom_Å": 0.35, "wavenumbers_cm-1": "285i 77 109 165 201 231 261 282 342 368 407 436 463 493 548 595 628 688 753 809 860 908 941 1016 1034 1114 1147 1166 1195 1230 1250 1359 1374 1400 1417 1430 1433 2918 2951 2954 2981 2998 3008 3017 3044", "structure_Å": "C1 0.00 0.00 1.53; H2 -0.97 0.08 2.02; C3 1.08 0.74 2.09; H4 0.90 1.37 2.97; C5 2.34 0.84 1.42; C6 3.33 1.86 1.75; H7 3.01 2.64 2.46; C8 4.56 1.91 1.16; C9 6.08 2.90 2.44; H10 6.02 1.91 2.91; H11 7.14 3.12 2.29; C12 5.40 3.97 3.26; H13 4.31 3.85 3.33; H14 5.60 4.98 2.87; H15 5.78 3.93 4.30; Co(s) 0.71 1.35 0.14; Si(s) 0.26 -1.12 0.05; Si(s) 2.66 -0.30 -0.04; Co(s) 5.83 3.03 0.31; Si(s) 5.28 0.63 -0.01"}}, "run_times": ["a search for a fragment's poses with the learned potential PET-MAD (105 atoms): 1,482 s on 16 vCPUs (Intel Xeon).", "a search for a step's saddles with the learned potential PET-MAD (105 atoms): 1,738 s on 16 vCPUs (AMD EPYC).", "rev-vdW-DF2 search for a saddle and its ends in our DFT code, with the learned potential PET-MAD choosing the steps (105 atoms): 682 s on 16 vCPUs (Intel Xeon).", "rev-vdW-DF2 relaxation of a slab in our DFT code (90 atoms): 25 s on 16 vCPUs (AMD EPYC).", "rev-vdW-DF2 single point on a slab in our DFT code, with a search for lower electronic states, 3 runs (90 to 105 atoms): 59 to 470 s each on 16 vCPUs (AMD EPYC, Intel Xeon).", "r²SCAN+rVV10 single point on a slab in our DFT code, with a search for lower electronic states, 2 runs (90 to 105 atoms): 132 to 256 s each on 16 vCPUs (AMD EPYC, Intel Xeon).", "optB88-vdW single point on a slab in our DFT code, with a search for lower electronic states, 2 runs (90 to 105 atoms): 69 to 154 s each on 16 vCPUs (Intel Xeon).", "RPBE single point on a slab in our DFT code, with a search for lower electronic states, 2 runs (90 to 105 atoms): 38 to 139 s each on 16 vCPUs (AMD EPYC, Intel Xeon).", "searches for saddles and their ends with a learned potential, and not DFT (105 atoms): 27 s on one shared H100.", "rev-vdW-DF2 force constants of an adsorbate by finite differences in our DFT code, 3 runs (105 atoms): 443 to 1,089 s each on 16 vCPUs (AMD EPYC, Intel Xeon)."]}